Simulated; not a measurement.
{"subject": "Segregation of C in place of Si to the coincidence interface of tetragonal MoSi2(110) with N-terminated wurtzite AlN(000-1)", "series": ["Guests in place of Si at the coincidence interface of tetragonal MoSi2(110) with N-terminated wurtzite AlN(000-1), in which the guest changes", "C in place of Si at the interfaces of MoSi2 (C11b), in which the other material or the faces that meet changes"], "method": "Plane-wave PAW r²SCAN, at a cutoff of 510 eV, with no spin–orbit coupling, zero-point energy or entropy. The periodic cell has 153 sites and one guest for every 0.71 nm² of the interface, 9.0 Å from its images. Its size is fixed, and its second interface, whose atoms are held, is 15.7 Å away across the MoSi2. The learned potential PET-MAD proposed forms at the interface from 84 starts. r²SCAN relaxed 12 of those forms, mostly the likeliest to be lowest. The perfect crystal, in a cell of 81 sites, was searched likewise. Throughout, the perfect crystal included, the guest replaces one Si atom. It may prefer another sort of site, which isn't compared here. A guest beside a vacancy wasn't tried, and a large one may lie lower there. Nor was it tried on the sites of the AlN or inside that, where it may lie lower. Relaxations ran to 0.015 eV/Å, looser than the program's default, on 6 k-points with a Gaussian smearing of 0.25 eV. Each energy is a single point on 30 k-points, at a smearing of 0.15 eV, with a search for lower electronic states, extrapolated to no smearing. In those the program solves a few k-points and interpolates to the rest, which isn't its default, and the search's trials take a coarser mesh. The other cells' meshes are about as dense. The other methods are such single points on r²SCAN's lowest structures, scaled to their own volume of MoSi2: PBEsol (480 eV, lengths × 0.9978) and RPBE (480 eV, lengths × 1.0101). Neighbours are an element's atoms up to 1.25 times as far as its nearest. A segregation energy is a form's energy less that of the guest's lowest form in the perfect crystal, so a negative one means that the interface binds it. The perfect crystal's lowest form was also relaxed in r²SCAN in a cell of 432 sites. That changes its lowest energy by -0.02 eV in r²SCAN, -0.01 eV in PBEsol and -0.01 eV in RPBE, and the segregation energies count from there. Whether the guest would dissolve or precipitate isn't tested.", "known_errors": "In our tests on 6 cases at interfaces, twice the area moved the lowest segregation energy by 0.04 eV on average (8% of the mean size, and at most 0.11 eV), and the change in the work of separation by 0.07 eV on average (8% of the mean size, and at most 0.18 eV). Harder searches on other potentials found a form over 0.05 eV lower, in the bulk or at the interface, in none of 20 random cases, and on the faces in 4 of 20. None of those tests had a compound wire or SiO2. In MoSi2 and WSi2 a defect's energy can converge slowly with the cell's size. So a weak binding's sign may differ at a lower coverage. ", "lab_check": "Too few measurements could be compared to pass or fail our segregation energies at interfaces. Against the only one, a loosely measured enthalpy at Al's interface with Al₂O₃, r²SCAN bound the guest too weakly, by 57% of the measured size.", "clean_interface": {"method": "r²SCAN", "surface_cells_of_wire_and_partner": [4, 9], "angle_between_their_shortest_lattice_vectors_deg": 0.1, "wire_strain_percent": 0, "partner_principal_strains_percent": [-2.8, -3.1], "wire_thickness_A": 15.7, "partner_thickness_A": 10.5, "wire_atoms_in_a_full_layer": 12, "wire_atoms_added_at_the_interface": 9, "wires_outer_layers": [{"atoms": 9, "spacing_from_the_partners_first_layer_A": 1.87}], "pairs_across_the_interface": {"Mo-Al": {"shortest_A": 3.15, "within_3.3_A": {"pairs_per_nm2": 9.9, "mean_A": 3.2}}, "Mo-N": {"shortest_A": 2.15, "within_2.7_A": {"pairs_per_nm2": 4.2, "mean_A": 2.19}}, "Si-Al": {"shortest_A": 2.7, "within_2.78_A": {"pairs_per_nm2": 2.8, "mean_A": 2.71}}, "Si-N": {"shortest_A": 1.78, "within_2.18_A": {"pairs_per_nm2": 8.5, "mean_A": 1.81}}}, "work_of_separation_J_m2": 4.96, "parted_face": "The faces keep the interface's own arrangement or number of atoms, so they aren't both perfect.", "work_of_adhesion_against_a_perfect_face_J_m2": 3.94, "work_of_parting_one_layer_within_the_wire_J_m2": 3.26, "found_by": "learned potentials' searches over translations and the number of the wire's formula units, with the lowest forms relaxed in r²SCAN. The orientation and termination were chosen, and the interface was kept sharp."}, "in_the_perfect_crystal": [{"form": "in place of Si", "r²SCAN": {"site_without_the_guest": {"neighbours": "9 Si at a mean 2.88 Å and 5 Mo at a mean 2.60 Å", "Voronoi_volume_A3": 13.4}, "guest_off_that_site_A": 0.59, "guest_to_neighbours_A": {"Si": [2.06], "Mo": [2.32, 2.32, 2.32, 2.32]}, "guest_Voronoi_volume_A3": 12.5, "largest_move_of_the_host_A": 0.07, "guest_Bader_charge_e": -1.3}}], "at_the_interface": [{"form": "off its site, 1.7 Å from the plane, with one Si site left empty 1.9 Å away", "such_places_per_nm2": 1.41, "r²SCAN": {"site_without_the_guest": {"neighbours": "5 Si at a mean 2.59 Å and 4 Mo at a mean 2.64 Å", "Voronoi_volume_A3": 14.8}, "guest_off_that_site_A": 1.92, "guest_to_neighbours_A": {"Si": [1.93, 1.95, 1.96], "Mo": [2.43, 2.68]}, "guest_Voronoi_volume_A3": 13.5, "largest_move_of_the_host_A": 0.38, "guest_Bader_charge_e": -2.36, "segregation_energy_eV": -1.69}}, {"form": "off its site, 1.4 Å from the plane, with one Si site left empty 2.4 Å away", "such_places_per_nm2": 1.41, "r²SCAN": {"site_without_the_guest": {"neighbours": "5 Si at a mean 2.62 Å and 4 Mo at a mean 2.62 Å", "Voronoi_volume_A3": 14.9}, "guest_off_that_site_A": 2.44, "guest_to_neighbours_A": {"Si": [1.89, 1.9, 1.92, 2.05], "Mo": [2.53]}, "guest_Voronoi_volume_A3": 11.3, "largest_move_of_the_host_A": 1.08, "guest_Bader_charge_e": -2.64, "segregation_energy_eV": -1.68}}, {"form": "off its site, 1.7 Å from the plane, with one Si site left empty 1.9 Å away", "such_places_per_nm2": 1.41, "r²SCAN": {"site_without_the_guest": {"neighbours": "5 Si at a mean 2.59 Å and 4 Mo at a mean 2.65 Å", "Voronoi_volume_A3": 14.9}, "guest_off_that_site_A": 1.89, "guest_to_neighbours_A": {"Si": [1.93, 1.95, 1.96], "Mo": [2.43, 2.66]}, "guest_Voronoi_volume_A3": 13.6, "largest_move_of_the_host_A": 0.38, "guest_Bader_charge_e": -2.35, "segregation_energy_eV": -1.66}}, {"form": "off its site, 1.4 Å from the plane, with one Si site left empty 2.4 Å away", "such_places_per_nm2": 1.41, "r²SCAN": {"site_without_the_guest": {"neighbours": "5 Si at a mean 2.63 Å and 4 Mo at a mean 2.61 Å", "Voronoi_volume_A3": 15.1}, "guest_off_that_site_A": 2.44, "guest_to_neighbours_A": {"Si": [1.89, 1.9, 1.92, 2.05], "Mo": [2.55]}, "guest_Voronoi_volume_A3": 11.3, "largest_move_of_the_host_A": 1.08, "guest_Bader_charge_e": -2.66, "segregation_energy_eV": -1.56}}, {"form": "in place of Si, 0.9 Å from the plane (the roomiest site)", "such_places_per_nm2": 1.41, "r²SCAN": {"site_without_the_guest": {"neighbours": "1 N at a mean 1.81 Å and 3 Si at a mean 2.68 Å", "Voronoi_volume_A3": 15.5}, "guest_off_that_site_A": 0.42, "guest_to_neighbours_A": {"N": [1.46], "Si": [1.98]}, "guest_Voronoi_volume_A3": 11.8, "largest_move_of_the_host_A": 0.76, "guest_Bader_charge_e": -0.76, "segregation_energy_eV": -1.23}}, {"form": "in place of Si, 2.9 Å from the plane (the tightest site)", "such_places_per_nm2": 1.41, "r²SCAN": {"site_without_the_guest": {"neighbours": "5 Mo at a mean 2.56 Å and 6 Si at a mean 2.72 Å", "Voronoi_volume_A3": 13.2}, "guest_off_that_site_A": 1.19, "guest_to_neighbours_A": {"Si": [1.89], "Mo": [2.13, 2.28, 2.37, 2.41, 2.52]}, "guest_Voronoi_volume_A3": 12.1, "largest_move_of_the_host_A": 0.41, "guest_Bader_charge_e": -1.6, "segregation_energy_eV": -1.07}}], "lowest_form": {"segregation_energy_eV": {"r²SCAN": -1.69, "PBEsol": -1.31, "RPBE": -1.39}, "agreement": "The methods agree on the sign. In r²SCAN, PBEsol and RPBE the interface binds the guest. They span 0.38 eV, or 22% of the largest."}, "cohesion": {"method": "The cell is parted between its two materials by 13 Å of vacuum, with a dipole correction, and relaxed. The change in the work of separation is the guest's energy on the faces less that in its lowest form at the interface (Rice and Wang's measure), so a positive one strengthens it and a negative one embrittles it. This is ideal brittle parting, with no plasticity, and it matters only as far as the guest gathers there. r²SCAN relaxed 5 of the potential's forms on the faces. The two materials stay joined at the cell's second interface.", "lab_check": "This sort missed its lab check, of the sign of a guest's effect on adhesion. With the guest in the lowest form that counted on either face, r²SCAN (in some cases r²SCAN+rVV10) had the right sign in 12 of 13 cases where it lowers a measured adhesion, and in 6 of 11 where it raises one (3 of 11 before we found values on oxides' faces unsound, and stopped counting them). With the guest kept on the wire's face those were 9 of 13 and 9 of 11. Most of the measurements are loose, and a bare face can be far more reactive than a real one.", "doubts": ["Some of these results are doubtful; see the notes after them."], "with_the_guest_on_the_face_of_the_wire": {"form": "0.3 Å beneath the outermost plane of the face of MoSi2, with one Si site left empty 2.5 Å away", "r²SCAN": {"site_without_the_guest": {"neighbours": "2 Si at a mean 2.46 Å and 4 Mo at a mean 2.82 Å"}, "guest_off_that_site_A": 2.47, "guest_to_neighbours_A": {"Si": [1.85], "Mo": [2.02, 2.12, 2.34]}, "largest_move_of_the_host_A": 1.19, "guest_Bader_charge_e": -1.69, "change_in_work_function_eV": -0.08, "segregation_energy_eV": -3.31}, "change_in_work_of_separation_eV_per_guest": {"r²SCAN": -1.62, "PBEsol": -1.9, "RPBE": -1.77}, "at_this_coverage": {"r²SCAN": {"J_m2": -0.37, "percent_of_the_clean_work": -7.4}}, "agreement": "The methods agree on the sign. In r²SCAN, PBEsol and RPBE it lowers the work of this parting, which may not be the easiest. They span 0.28 eV, or 15% of the largest."}, "with_the_guest_on_the_face_of_the_other_material": "No form there counted, so there's no value, though that parting may be the easier one.", "notes_on_the_results": {"doubts": ["A form that counts on the faces moves three or more of the host's atoms by over 0.6 Å in this narrow cell, so its energy may depend on the coverage. ", "In r²SCAN, PBEsol and RPBE, on the faces, the cell without the guest is magnetic, and the guest can change its moments.", "The clean MoSi2 parts more easily within itself, so this isn't where the joint would break, and its own atoms may also gain by staying on the other face.", "So its faces are metastable, and the value of a guest that disturbs them is unsure by up to about 1.1 eV."]}}, "structure": {"about": "The lowest form at the interface, relaxed in r²SCAN, in Å, from the guest outwards. The interface is normal to z.", "cell": [[9.035, 0.0, 0.0], [4.496, 7.837, 0.0], [1.153, 0.649, 26.192]], "atoms": "C 0.00 0.00 0.00; Si 1.65 -0.20 0.98; Si 0.93 0.67 -1.57; Si -1.76 0.24 0.82; Mo 0.81 -1.85 -1.35; Mo -1.19 1.92 -1.45; N -1.59 -0.02 2.61; N 1.38 -0.03 2.73; Si 0.46 -3.10 0.87; Si -0.71 3.06 0.84; Al -0.12 0.89 3.27; Si 3.14 -0.64 -1.46; Si 1.02 3.21 -1.34; N -0.16 2.62 2.55; N -0.09 -2.67 2.58; Si -1.39 -3.22 -1.39; Si -3.42 0.58 -1.47; Mo -0.14 0.02 -3.77; Mo 2.89 -2.40 0.58; Al -1.58 -1.78 3.22; Al 1.39 -1.79 3.34; Mo 3.24 1.98 -1.48; Si 3.31 2.21 0.96; Si -3.60 -2.33 0.93; Mo -3.61 -2.04 -1.47; Si 2.07 -1.32 -3.70; Mo 4.39 -0.04 0.67; Si -0.19 -2.56 -3.65; Si 2.11 1.31 -3.73; Si -2.40 -1.30 -3.59; Si -0.16 2.60 -3.69; Al 2.91 0.82 3.37; Si -2.39 1.27 -3.66; Al -3.12 0.83 3.34; N 2.86 2.57 2.64; N 2.89 -2.63 2.79; N -3.12 -2.64 2.61; Al 1.35 3.45 3.24; Al -1.67 3.48 3.34; N -0.12 0.87 5.16; N 4.41 -0.04 2.83; N -1.62 -1.77 5.12; N 1.37 -1.76 5.22; Mo 4.34 -0.01 -3.69; Mo 2.09 -3.92 -3.71; Mo -2.41 -3.93 -3.72; Al -4.65 -1.77 3.36; Al 1.37 -0.02 5.86; N 2.87 0.85 5.23; Al -1.61 -0.03 5.81; Si 0.95 0.64 -5.95; Si -1.29 -0.66 -5.96; N -3.12 0.83 5.22; Si 4.34 2.61 -3.70; Mo 5.83 2.37 0.59; N 1.37 3.46 5.13; Mo 0.97 -1.98 -5.95; Al -0.13 2.60 5.84; Mo -1.31 1.97 -5.95; Al -0.13 -2.63 5.84; N -1.63 3.47 5.22; Al 4.40 3.43 3.31; Si -4.66 -2.61 -3.72; Si 5.39 3.41 -1.56; Si 3.23 -0.65 -5.95; Si -5.72 -3.41 -1.60; Si 0.97 3.27 -5.96; Si -1.30 -3.27 -5.94; Si -3.56 0.64 -5.94; Al 2.86 2.59 5.84; N 5.90 2.56 2.79; Al 2.89 -2.63 5.87; Mo 3.23 1.95 -5.97; Al -3.12 -2.64 5.82; Mo -3.55 -1.96 -5.96; N -4.63 -1.78 5.23; Al 4.39 -0.03 5.84; N 4.37 3.46 5.19; N -1.62 -0.03 7.68; N 1.37 -0.02 7.75; N -0.13 2.59 7.72; N -0.12 -2.63 7.71; Mo -0.16 -0.01 -8.20; Al -0.14 0.85 8.38; Si 2.11 1.30 -8.22; Si 2.09 -1.32 -8.23; Si -0.18 2.60 -8.20; Si -0.14 -2.61 -8.22; N 2.86 2.59 7.72; Si -2.42 1.30 -8.20; Si -2.43 -1.32 -8.22; Al 5.89 2.59 5.82; Al -1.63 -1.76 8.34; N 2.88 -2.63 7.76; Al 1.37 -1.76 8.42; N -3.13 -2.64 7.71; Si 5.48 3.26 -5.97; N 4.37 -0.03 7.72; Al -3.14 0.85 8.29; Al 2.88 0.85 8.39; Si -5.81 -3.27 -5.97; Al 1.36 3.46 8.39; Al -1.65 3.46 8.37; Mo -2.41 -3.92 -8.21; Mo -4.68 -0.01 -8.22; Si 4.34 2.60 -8.22; Al -4.63 -1.76 8.38; Si -4.66 -2.61 -8.22; N 5.89 2.60 7.69; Al 4.38 3.46 8.33; N -0.16 0.86 10.27; N -1.63 -1.74 10.20; Si 0.96 0.64 -10.48; N 1.36 -1.76 10.31; Si -1.28 -0.66 -10.48; N -3.15 0.85 10.15; Mo -1.30 1.95 -10.41; Mo 0.98 -1.97 -10.45; N 2.88 0.87 10.27; N 1.35 3.46 10.29; N -1.65 3.44 10.26; Al -1.69 -0.01 10.87; Si 0.97 3.26 -10.48; Si 3.25 -0.65 -10.53; Al 1.37 0.00 10.98; Si -3.56 0.63 -10.48; Si -1.29 -3.28 -10.52; Mo 3.23 1.95 -10.48; Mo -3.54 -1.97 -10.48; Al -0.18 -2.66 10.93; Al -0.15 2.59 10.98; N -4.63 -1.76 10.27; Mo -6.93 -3.92 -8.21; Al 2.89 2.64 10.94; N 4.39 3.46 10.20; Al 2.90 -2.64 10.97; Al -3.09 -2.63 10.94; Al 4.41 0.00 10.91; Si 5.48 3.26 -10.48; Si -5.80 -3.28 -10.48; Al 5.86 2.56 10.86; Mo -0.16 0.00 -12.60; Si -0.21 2.57 -12.66; Si -2.39 1.31 -12.65; Si 2.11 1.29 -12.74; Si -0.14 -2.62 -12.75; Si -2.39 -1.32 -12.76; Si 2.06 -1.35 -12.81; Mo -2.41 -3.94 -12.72; Mo -4.66 -0.01 -12.75; Si 4.36 2.61 -12.76; Si -4.67 -2.62 -12.74; Mo -6.91 -3.94 -12.61"}, "run_times": ["relaxations with the learned potential PET-MAD, which propose the guest's sites, 3 runs (81 to 153 atoms): 62 to 523 s each on 16 vCPUs (AMD EPYC, Intel Xeon).", "r²SCAN relaxation, 24 runs (81 to 153 atoms): 51 to 816 s each on 8 vCPUs (AMD EPYC, Intel Xeon).", "r²SCAN single point, with a search for lower electronic states, in the DFT code, 4 runs (81 atoms): 231 to 533 s each on 8 vCPUs (AMD EPYC, Intel Xeon).", "PBEsol stresses of the perfect crystal, for its lattice, in the DFT code (3 atoms): 20 s on 16 vCPUs (AMD EPYC).", "PBEsol single point, with a search for lower electronic states, in the DFT code, 4 runs (81 atoms): 141 to 196 s each on 8 vCPUs (AMD EPYC, Intel Xeon).", "RPBE stresses of the perfect crystal, for its lattice, in the DFT code (3 atoms): 19 s on 16 vCPUs (AMD EPYC).", "RPBE single point, with a search for lower electronic states, in the DFT code, 4 runs (81 atoms): 165 to 208 s each on 8 vCPUs (AMD EPYC, Intel Xeon).", "r²SCAN single point, with a search for lower electronic states, in the DFT code, 2 runs (153 atoms): 41 to 153 s each on one H200.", "r²SCAN single point, with a search for lower electronic states, in the DFT code, 6 runs (153 atoms): 564 to 1,311 s each on 16 vCPUs (Intel Xeon).", "PBEsol single point, with a search for lower electronic states, in the DFT code (153 atoms): 1,119 s on 16 vCPUs (Intel Xeon).", "PBEsol single point, with a search for lower electronic states, in the DFT code, 2 runs (153 atoms): 19 to 56 s each on one H200.", "RPBE single point, with a search for lower electronic states, in the DFT code (153 atoms): 233 s on 16 vCPUs (AMD EPYC).", "RPBE single point, with a search for lower electronic states, in the DFT code, 2 runs (153 atoms): 20 to 67 s each on one H200.", "r²SCAN relaxation (153 atoms): 31 s on one H200.", "r²SCAN relaxation, 6 runs (153 atoms): 682 to 2,485 s each on 16 vCPUs (Intel Xeon, Intel Xeon 6975P-C).", "r²SCAN relaxation, 3 runs (153 to 432 atoms): 15 to 56 s each on one H100.", "r²SCAN single point, with a search for lower electronic states, in the DFT code, 4 runs (153 to 432 atoms): 69 to 265 s each on one H100.", "PBEsol single point, with a search for lower electronic states, in the DFT code, 4 runs (153 to 432 atoms): 22 to 71 s each on one H100.", "RPBE single point, with a search for lower electronic states, in the DFT code, 4 runs (153 to 432 atoms): 31 to 71 s each on one H100.", "rev-vdW-DF2 stresses of the perfect crystal, for its lattice, in the DFT code (3 atoms): 36 s on 16 vCPUs (Intel Xeon).", "rev-vdW-DF2 single point, with a search for lower electronic states, in the DFT code, 2 runs (81 atoms): 114 to 119 s each on 8 vCPUs (AMD EPYC).", "rev-vdW-DF2 single point, with a search for lower electronic states, in the DFT code, 2 runs (432 atoms): 28 to 34 s each on one H100."]}